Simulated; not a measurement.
{"material": "amorphous Ta₆₀Ba₄₀ oxide", "family": "optical oxide films and glasses", "design": {"base": "Ta", "second": "Ba", "second_percent": 40, "third": null, "third_percent": 0, "fourth": null, "fourth_percent": 0}, "nominal_atomic_percent": {"Ba": 13.79, "O": 65.52, "Ta": 20.69}, "method": "One cell of this glass, which learned potentials quenched from the melt and DFT then relaxed. One cell's values scatter about the glass's. Springs kept the hot anions from pairing. So fast a quench leaves more disorder than a real glass has, and the composition may really crystallise or unmix. VASP then calculated the cells in r²SCAN+rVV10 at one k-point, without spin. A cell counts as relaxed if no force is over 0.15 eV/Å. A learned potential proposes how the ions follow a strain or a field, and directions in which it slides are pinned. That can leave one cell's modulus a fifth too high. The moduli are Voigt's averages, an upper bound. Neighbours are counted within 1.32 times the cation's usual distance to its three nearest anions, and their means are over the cations. The mean bond length averages each kind of bond's median. The formation energy is from the elements' crystals and molecules, whose runs had their own cutoff and k-meshes, with no correction. The electrons' responses are plain r²SCAN's. The spectrum is of independent electrons on a finer mesh, with the empty bands raised by HSE06's shift. Tauc's line is fitted where α is 30,000 to 200,000 per cm, and no gap is given where it ends well below the cells' lowest transitions. The index is at 633 nm, from ε∞ in a finite field, with that spectrum's dispersion.", "check_against_measurements": {"summary": "Against measurements on dense films and bulk glasses of oxides and oxynitrides, this method's mean error, and its root-mean-square error in a change, were: density 1% low and 5% (45 cases); Young's modulus 18% low and 21% (29 cases); index 1% high and 3% (34 cases); dielectric constant κ 3% low and 37% (76 cases); Tauc gap 13% low and 23% (31 cases, and 1 with no value). Over amorphous materials of all sorts, they were 1% high and 2% for 50 bond lengths, and 1% high and 13% for 53 coordination numbers. No formation energy or thermal conductivity was compared.", "properties": {"density": {"bar": "met", "least_change_taken_as_resolved": "12%"}, "Young's modulus": {"bar": "missed, with an error in a change of 21% (23% among films), against a bar of 11% and 64% for predicting no change", "least_change_taken_as_resolved": "26%"}, "refractive index": {"bar": "missed, with an error in a change of 4.1% among films, against a bar of 3.5% and 19% for predicting no change", "least_change_taken_as_resolved": "7%"}, "dielectric constant κ": {"bar": "missed, with an error in a change of 37% (45% among films), against a bar of 15% and 90% for predicting no change", "least_change_taken_as_resolved": "57%"}, "Tauc gap": {"bar": "missed, with an error in a change of 23%, against a bar of 9% and 39% for predicting no change", "least_change_taken_as_resolved": "26%"}, "mean bond length": {"bar": "missed, with an error in a change of 2.7% among films, against a bar of 2% and 22% for predicting no change", "least_change_taken_as_resolved": "4%"}, "mean coordination number": {"bar": "missed, with an error in a change of 13% (15% among films), against a bar of 10% and 69% for predicting no change", "least_change_taken_as_resolved": "17%"}}}, "atoms_in_the_cell": {"Ba": 14, "O": 64, "Ta": 20}, "density_g_per_cm3": 6.776, "youngs_modulus_gpa": 58.159, "mean_coordination": 6.382, "mean_bond_length_angstrom": 2.365, "formation_energy_ev_per_atom": -3.217, "static_dielectric_constant": 13.465, "refractive_index": 1.908, "tauc_gap_ev": 5.074, "bulk_modulus_gpa": 54.315, "shear_modulus_gpa": 22.004, "electronic_dielectric_constant": 3.527, "hse06_gap_between_levels_at_gamma_ev": 4.882, "failures": [], "structure_from_the_learned_potential": {"cubic_cell_side_angstrom": 11.768, "positions_angstrom": {"Ba": [[1.28, 5.077, 5.117], [1.765, 1.625, 1.615], [10.466, 2.853, 10.47], [5.51, 7.154, 5.622], [3.877, 11.301, 5.536], [8.302, 5.532, 2.617], [10.472, 9.913, 1.426], [6.006, 2.044, 3.084], [6.561, 4.886, 9.619], [7.089, 8.354, 0.092], [8.317, 10.692, 5.284], [1.357, 10.885, 9.207], [9.308, 3.551, 5.913], [2.564, 8.207, 1.99]], "O": [[5.525, 0.748, 11.199], [1.698, 9.65, 6.063], [2.774, 5.497, 0.656], [6.02, 11.382, 3.904], [5.349, 9.762, 10.311], [10.475, 4.799, 0.732], [8.07, 1.238, 6.548], [8.059, 6.326, 5.137], [10.506, 5.699, 4.274], [3.678, 3.1, 2.493], [0.652, 9.498, 3.254], [0.709, 1.729, 9.24], [5.582, 4.691, 7.043], [2.801, 6.597, 9.878], [10.878, 1.81, 1.308], [10.516, 5.77, 6.981], [10.912, 9.369, 8.324], [1.078, 4.451, 2.626], [8.206, 5.873, 11.405], [11.052, 10.67, 10.764], [10.857, 1.941, 4.248], [5.952, 2.248, 8.481], [9.827, 8.078, 10.244], [6.269, 9.729, 6.526], [0.645, 7.166, 8.309], [3.524, 5.996, 3.494], [8.49, 10.666, 11.337], [4.463, 11.088, 8.102], [6.182, 10.995, 1.154], [2.975, 6.806, 6.363], [1.635, 0.701, 6.875], [5.176, 6.977, 10.909], [4.295, 9.15, 3.981], [8.014, 1.697, 10.511], [4.797, 9.072, 1.272], [9.193, 7.781, 7.264], [8.037, 1.322, 1.409], [1.722, 0.892, 4.141], [11.223, 11.18, 5.507], [4.214, 3.992, 10.357], [5.774, 4.915, 1.973], [10.453, 5.711, 9.731], [8.497, 2.986, 3.389], [3.067, 9.276, 11.234], [3.359, 0.117, 10.502], [0.248, 2.777, 6.464], [5.248, 2.092, 5.579], [3.53, 1.912, 8.369], [5.348, 8.031, 8.44], [7.911, 9.434, 8.979], [0.281, 7.627, 5.725], [2.927, 3.448, 6.482], [9.452, 7.622, 1.189], [3.359, 11.378, 1.553], [1.155, 3.861, 11.407], [9.381, 0.11, 8.748], [6.648, 11.702, 9.003], [2.852, 8.835, 8.451], [0.28, 6.868, 0.56], [7.079, 8.7, 3.155], [1.788, 4.184, 8.802], [8.681, 3.128, 8.437], [10.03, 8.723, 4.679], [9.475, 11.607, 3.099]], "Ta": [[4.771, 0.714, 9.303], [9.662, 1.629, 2.694], [4.06, 8.109, 9.997], [9.782, 6.897, 5.506], [2.63, 4.818, 10.37], [7.42, 0.393, 11.71], [0.062, 9.41, 4.955], [1.623, 2.478, 7.845], [1.863, 7.996, 7.104], [6.181, 9.778, 8.363], [9.929, 6.517, 11.518], [4.36, 10.758, 0.162], [3.952, 4.874, 2.113], [7.924, 1.429, 8.362], [9.733, 10.171, 9.557], [0.583, 5.073, 1.005], [5.672, 9.818, 2.913], [0.421, 1.068, 5.366], [4.719, 3.078, 6.995], [10.533, 7.173, 8.456]]}}, "structure_relaxed_by_dft": {"cubic_cell_side_angstrom": 11.718, "positions_angstrom": {"Ba": [[1.28, 5.054, 5.1], [1.748, 1.577, 1.552], [10.417, 2.841, 10.428], [5.502, 7.119, 5.642], [3.869, 11.289, 5.496], [8.23, 5.513, 2.555], [10.505, 9.93, 1.408], [5.958, 2.007, 2.983], [6.563, 4.792, 9.67], [7.077, 8.324, 0.096], [8.263, 10.622, 5.261], [1.374, 10.837, 9.07], [9.25, 3.524, 5.849], [2.546, 8.129, 2.035]], "O": [[5.417, 0.807, 11.258], [1.696, 9.638, 6.085], [2.73, 5.499, 0.638], [6.006, 11.321, 3.857], [5.304, 9.718, 10.296], [10.418, 4.771, 0.738], [7.99, 1.186, 6.545], [8.022, 6.226, 5.115], [10.473, 5.696, 4.182], [3.64, 3.056, 2.42], [0.686, 9.495, 3.249], [0.697, 1.706, 9.209], [5.557, 4.696, 7.054], [2.81, 6.539, 9.8], [10.829, 1.753, 1.259], [10.515, 5.742, 6.913], [10.849, 9.326, 8.236], [1.085, 4.409, 2.628], [8.182, 5.858, 11.406], [11.088, 10.617, 10.694], [10.811, 1.962, 4.189], [5.926, 2.236, 8.432], [9.769, 8.071, 10.183], [6.175, 9.752, 6.504], [0.665, 7.136, 8.298], [3.566, 5.937, 3.465], [8.491, 10.625, 11.251], [4.478, 11.119, 8.107], [6.177, 10.887, 1.105], [2.991, 6.745, 6.339], [1.661, 0.731, 6.812], [5.169, 6.912, 10.89], [4.257, 9.096, 3.982], [7.919, 1.817, 10.503], [4.777, 8.987, 1.272], [9.12, 7.712, 7.212], [8.002, 1.241, 1.37], [1.719, 0.885, 4.08], [11.165, 11.159, 5.499], [4.173, 3.888, 10.358], [5.764, 4.825, 1.873], [10.397, 5.697, 9.691], [8.431, 2.974, 3.325], [3.029, 9.208, 11.209], [3.288, 0.113, 10.502], [0.214, 2.774, 6.435], [5.231, 2.122, 5.519], [3.498, 1.964, 8.373], [5.376, 8.007, 8.44], [7.896, 9.468, 8.871], [0.327, 7.595, 5.688], [2.899, 3.443, 6.444], [9.427, 7.658, 1.182], [3.356, 11.28, 1.628], [1.141, 3.804, 11.377], [9.364, 0.171, 8.766], [6.624, 11.692, 9.185], [2.898, 8.795, 8.413], [0.267, 6.844, 0.534], [7.033, 8.602, 3.189], [1.738, 4.189, 8.764], [8.658, 3.135, 8.377], [10.001, 8.69, 4.663], [9.437, 11.55, 3.108]], "Ta": [[4.722, 0.779, 9.345], [9.604, 1.612, 2.65], [4.045, 8.047, 9.972], [9.737, 6.852, 5.452], [2.608, 4.769, 10.34], [7.352, 0.381, 11.586], [0.076, 9.394, 4.952], [1.592, 2.488, 7.813], [1.877, 7.944, 7.078], [6.131, 9.781, 8.351], [9.914, 6.527, 11.48], [4.313, 10.692, 0.18], [3.943, 4.83, 2.053], [7.889, 1.441, 8.358], [9.713, 10.146, 9.525], [0.575, 5.04, 1.013], [5.64, 9.738, 2.9], [0.421, 1.086, 5.314], [4.696, 3.079, 6.961], [10.491, 7.148, 8.4]]}}, "run_times": ["melt and quench on the learned potential PET-MAD-S 1.6 (with VASP's single points, to correct its pressure), 6 runs (96 to 98 atoms): 9,289 to 18,858 s each on 4 vCPUs (AMD EPYC, Intel Xeon).", "r²SCAN+rVV10 relaxation in VASP, 6 runs (96 to 98 atoms): 705 to 4,515 s each on 16 vCPUs (AMD EPYC).", "r²SCAN response to a field in VASP, 4 runs (96 to 98 atoms): 1,177 to 3,070 s each on 16 vCPUs (AMD EPYC, Intel Xeon).", "r²SCAN+rVV10 force constants in VASP, 4 runs (96 to 98 atoms): 784 to 995 s each on 16 vCPUs (AMD EPYC, Intel Xeon).", "r²SCAN+rVV10 elastic constants in VASP, 6 runs (96 to 98 atoms): 1,180 to 2,281 s each on 16 vCPUs (AMD EPYC, Intel Xeon).", "HSE06 levels in VASP, 4 runs (96 to 98 atoms): 273 to 617 s each on 16 vCPUs (AMD EPYC, Intel Xeon).", "r²SCAN optical spectrum in VASP, 4 runs (96 to 98 atoms): 810 to 1,081 s each on 16 vCPUs (AMD EPYC)."]}